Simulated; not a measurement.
{"formula": "TmRhAl", "space_group": "Pnma", "property": "optical response and colour of a metal", "method": {"name": "r²SCAN", "program": "our DFT code", "known_error": "In our tests on 21 metals, its reflectance near 633 nm missed the measured one by 4 percentage points in the median, but by 19 to 28 in copper, TiN and AuAl₂, and in an earlier test by 38 in VN."}, "notes": ["The spectrum is that of independent particles, without local fields or spin–orbit coupling. The free electrons' damping isn't calculated, but taken as 0.1 eV. The transitions between bands are smeared by 0.1 eV, and their lifetimes, which would smooth peaks and dips, are left out.", "A reflectance is a flat surface's at normal incidence, and the colour is that of its mirror reflection in daylight. They and ε are means over polarisations. The film is free-standing and has that mean ε, and the sunlight is AM1.5G. The sphere is far smaller than the wavelength, and a value for a range is a mean over photon energy. The dip is the lowest clear local minimum from 390 to 750 nm, and its place is only rough.", "The 4f electrons of Tm are held in the core, so every transition from or to them is missing.", "The lowest plasmon is taken as the first energy at which ε₁ rises through zero with an ε₂ under 2, or under 5 if that zero is sharp. The strongest peak of energy loss can lie far higher. Over 8 eV ε₁ often grazes zero, so the plasmon can be many eV wide, and another zero could have counted. Its energy hasn't been tested against measurement.", "The remaining notes are on the crystal's structure and ground state.", "Tm is calculated as trivalent, with its 4f electrons held in the core, so their moment and levels are left out. Its PAW file is pslibrary's, regenerated with an added f projector that was set by agreement with VASP."], "caution": "The crystal's structure or ground state is in some doubt; see the notes after the results.", "structure": {"cell": {"a": 6.75, "b": 4.139, "c": 7.884}, "sites": [["Tm", "4c", 0.0367, 0.25, 0.1783], ["Rh", "4c", 0.2626, 0.25, 0.8762], ["Al", "4c", 0.1352, 0.25, 0.5588]], "relaxed_in": "r²SCAN", "starting_structure": "a calculated one from the Materials Project"}, "values": {"unscreened_plasma_energy_of_free_electrons_eV": 3.81, "least_unscreened_plasma_energy_over_polarisations_eV": 2.19, "polarisation_of_plasmon_and_onset": "along b", "lowest_plasmon_eV": 15.26, "interband_onset_eV": null, "reflectance_percent": {"450 nm": 56, "550 nm": 50, "633 nm": 56, "650 nm": 58}, "permittivity_at_633_nm": {"ε1": -2.5, "ε2": 15}, "dip_in_reflectance": {"wavelength_nm": 560, "reflectance_percent": 49}, "interband_ε2": {"0.5 eV": 57, "0.75 eV": 41, "1 eV": 36, "1.25 eV": 33, "1.5 eV": 28, "2 eV": 14, "3 eV": 15, "5 eV": 6.7}, "plasmonic_quality_−ε1/ε2_at_633_nm": 0.17, "colour_CIELAB": {"L*": 77, "a*": 3, "b*": -4, "C*": 5}, "sunlight_absorbed_by_an_opaque_piece_percent": 40, "daylight_through_a_10_nm_film_percent": 26, "width_of_hyperbolic_range_eV": 0.0, "absorption_of_a_small_sphere_in_water_um2_per_um3": {"400 to 700 nm": 15, "700 to 1350 nm": 4.6}, "mean_interband_ε2_from_800_to_2500_nm": 37}, "ground_state": {"method": "r²SCAN", "program": "our DFT code", "energy_above_hull_meV_per_atom": 0, "magnetic_order_without_4f_moments": "none"}, "notes_on_the_results": {"notes": ["The free electrons' plasma energy is 3.81 eV (3.9 along a, 4.9 along b and 2.2 along c). The plasmon is given for light polarised along b, where the crystal conducts best. That polarisation's ε₁ first rises through zero at 0.99 eV, but with an ε₂ of 35 that is too damped to count as a plasmon. The lowest zero that is sharp, or has little loss, is the plasmon at 15.26 eV.", "Up to 8 eV, the mean ε₂ of the transitions between bands has a local peak of 21 at 2.5 eV. For light polarised along b, the ε₂ of the transitions between bands is already over 1 at 0.3 eV, the lowest energy that is looked at, so no onset is given. A clear window, in which it stays under 1 just above the plasmon, is looked for only where the plasmon lies under 5 eV.", "At 633 nm, by axis, ε is −8.9 + 14i along a, −6.4 + 15i along b and 7.6 + 17i along c. Depending on the polarisation, it reflects 64% along a, 59% along b and 46% along c, a contrast of 18 points.", "The absorption of a small sphere of it in water has no strong, clear peak between 0.5 and 5 eV, but rises to 76 μm² per μm³ by 5 eV. The sphere's plasmon needs ε₁ near −3.5 and a small ε₂.", "From 0.31 eV to 2.58 eV, ε₁ is negative for one polarisation and positive for another, and that is the widest of several such stretches. But to count as hyperbolic it has to be larger in size than ε₂ in both, and no such range is 0.05 eV wide. Within that stretch it comes nearest at 2.02 eV, where ε is −6.9 + 12i along a, −5.1 + 15i along b and 9.2 + 16i along c.", "The remaining notes are on the crystal's structure and ground state.", "Learned potentials relaxed some other structures of this formula and put them higher, and DFT didn't calculate them, so one may still be lower."]}, "run_times": {"this_property": ["Our DFT code, r²SCAN single point with independent-particle optics (12 atoms, 280 k-points, 105 empty bands): 19 min on 4 vCPUs (AMD EPYC)."]}}